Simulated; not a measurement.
{"formula": "CuHg2BSe4", "space_group": "I-4", "property": "electronic permittivity and Born charges", "method": {"name": "HSE06 perturbation theory, with the ions held, on the structure from r²SCAN", "program": "dft", "known_error": "In our tests of HSE06 on 19 crystals without moments, the electronic permittivity was typically 2% from the measured one, and at worst 35% too low."}, "notes": ["HSE06, or a U, can also open a gap in a crystal that is really a metal, and an insulator's response then doesn't apply to it.", "The structure's stability wasn't tested in HSE06.", "The remaining notes are on the crystal's structure and ground state.", "The ground state's two gaps alone don't show whether spin–orbit coupling has inverted the bands.", "r²SCAN puts Cu's and Ag's filled d levels too high, so such a compound's gap is typically 0.6 to 1.1 eV too narrow, and can close."], "caution": "Some of these results are doubtful; see the notes after them.", "structure": {"cell": {"a": 5.775, "c": 10.766}, "sites": [["Cu", "2a", 0, 0, 0], ["Hg", "2b", 0, 0, 0.5], ["Hg", "2c", 0, 0.5, 0.25], ["B", "2d", 0, 0.5, 0.75], ["Se", "8g", 0.1837, 0.2766, 0.8656]], "relaxed_in": "r²SCAN", "starting_structure": "a calculated one from the Alexandria database"}, "values": {"electronic_permittivity": null, "refractive_index": null, "principal_refractive_indices": null, "birefringence": null, "reflectance_below_the_gap": null, "electronic_polarisability_Å3_per_formula_unit": null, "electronic_permittivity_tensor": null, "born_charges_e": null}, "ground_state": {"method": "r²SCAN", "program": "dft", "energy_above_hull_meV_per_atom": 38, "magnetic_order": "none"}, "notes_on_the_results": {"notes": ["The numbers that follow are only as calculated, and are too unsure to count as results. The response to a field didn't converge with the k-points of our usual mesh, and no finer one was run. The DFT code puts the error of ε∞ at 1.9.", "Electronic permittivity ε∞, with the ions held: 10.17 in the plane of a and b and 8.75 along c, with a mean of 9.70. Well below the gap and above the vibrations, the mean gives a refractive index of 3.114, and the birefringence is 0.232, with the lower index for a field along c.", "Born charges in e, as means over directions: Cu +0.98, Hg1 +2.76, Hg2 +2.93 (principal values +2.03, +3.39 and +3.39), B +1.54 (principal values +1.31, +1.65 and +1.65), Se −2.05 (principal values −2.87, −1.85 and −1.44).", "The crystal has no gap in r²SCAN, and a separate run found one of 0.71 eV in HSE06. Band gap in HSE06, with spin–orbit coupling: 0.62 eV, against 0.71 eV without it.", "Where the gap without exact exchange is narrow or closed, as it is here, HSE06's electronic permittivity can be far off."]}, "run_times": {"this_property": ["HSE06 single point (8 atoms, 4×4×4 k-mesh): 27 s on 16 vCPUs (AMD EPYC).", "HSE06 DFPT permittivity and Born charges with their ground state (8 atoms, 4×4×4 k-mesh, 8×8×8 k-mesh for the field's response in a reduced basis, 3×3×3 k-mesh for the exact exchange in that response): 16 min on 32 vCPUs (AMD EPYC).", "Together these used 8.5 vCPU-hours."]}}